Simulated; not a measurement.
{"material": "amorphous Si₅₀Li₂₅Sr₂₅ oxide", "family": "silicate glasses and oxynitrides", "design": {"base": "Si", "second": "Sr", "second_percent": 25, "third": "Li", "third_percent": 25, "fourth": null, "fourth_percent": 0, "nitrogen": 0}, "nominal_atomic_percent": {"Li": 10.53, "O": 57.89, "Si": 21.05, "Sr": 10.53}, "method": "The learned potential PET-MAD-S 1.6 cooled 6 melts of about 100 atoms (starting temperature 4000 to 4500 K) at 110 to 120 K/ps, with its pressure corrected to DFT's, to 45% of their starting temperature, and then to 300 K in a few ps. r²SCAN+rVV10 then relaxed each glass's atoms and volume at 0 K. Springs kept the hot anions from pairing. So fast a quench leaves more disorder than a real glass has, and the composition may really crystallise or unmix. VASP then calculated the cells in r²SCAN+rVV10 at one k-point, without spin. A learned potential proposes how the ions follow a strain or a field, and directions in which it slides are pinned. That can leave one cell's modulus a fifth too high. The moduli are Voigt's averages, an upper bound. Neighbours are counted within 1.32 times the cation's usual distance to its three nearest anions, and their means are over the cations. The mean bond length averages each kind of bond's median. The formation energy is from the elements' crystals and molecules, with no correction. The electrons' responses are plain r²SCAN's. The spectrum is of independent electrons on a finer mesh, with the empty bands raised by HSE06's shift. Tauc's line is fitted where α is 30,000 to 200,000 per cm, and no gap is given where it ends well below the cells' lowest transitions. The index is at 633 nm, from ε∞ in a finite field, with that spectrum's dispersion.", "check_against_measurements": {"summary": "Against measurements on dense films and bulk glasses of oxides and oxynitrides, this method's mean error, and its root-mean-square error in a change, were: density 1% low and 5% (45 cases); Young's modulus 18% low and 21% (29 cases); index 1% high and 3% (34 cases); dielectric constant κ 3% low and 37% (76 cases); Tauc gap 13% low and 23% (31 cases, and 1 with no value). Over amorphous materials of all sorts, they were 1% high and 2% for 50 bond lengths, and 1% high and 13% for 53 coordination numbers. No formation energy or thermal conductivity was compared.", "properties": {"density": {"bar": "met", "least_change_taken_as_resolved": "12%"}, "Young's modulus": {"bar": "missed, with an error in a change of 21% (23% among films), against a bar of 11% and 64% for predicting no change", "least_change_taken_as_resolved": "26%"}, "refractive index": {"bar": "missed, with an error in a change of 4.1% among films, against a bar of 3.5% and 19% for predicting no change", "least_change_taken_as_resolved": "7%"}, "dielectric constant κ": {"bar": "missed, with an error in a change of 37% (45% among films), against a bar of 15% and 90% for predicting no change", "least_change_taken_as_resolved": "45%"}, "Tauc gap": {"bar": "missed, with an error in a change of 23%, against a bar of 9% and 39% for predicting no change", "least_change_taken_as_resolved": "26%"}, "mean bond length": {"bar": "missed, with an error in a change of 2.7% among films, against a bar of 2% and 22% for predicting no change", "least_change_taken_as_resolved": "4%"}, "mean coordination number": {"bar": "missed, with an error in a change of 13% (15% among films), against a bar of 10% and 69% for predicting no change", "least_change_taken_as_resolved": "17%"}}}, "density_g_per_cm3": {"mean": 3.106, "standard_error": 0.008, "cells": 6}, "youngs_modulus_gpa": {"mean": 67.734, "standard_error": 2.865, "cells": 6}, "refractive_index": {"mean": 1.598, "standard_error": 0.002, "cells": 4}, "static_dielectric_constant": {"mean": 7.974, "standard_error": 0.265, "cells": 4}, "tauc_gap_ev": {"mean": 6.219, "standard_error": 0.103, "cells": 4}, "mean_coordination": {"mean": 4.729, "standard_error": 0.029, "cells": 6}, "mean_bond_length_angstrom": {"mean": 2.06, "standard_error": 0.009, "cells": 6}, "formation_energy_ev_per_atom": {"mean": -3.009, "standard_error": 0.005, "cells": 6}, "neighbours": {"Li": {"O": {"number": 3.823, "median_distance_angstrom": 1.971}}, "O": {"Li": {"number": 0.685, "median_distance_angstrom": 1.971}, "Si": {"number": 1.46, "median_distance_angstrom": 1.635}, "Sr": {"number": 1.286, "median_distance_angstrom": 2.589}}, "Si": {"O": {"number": 4.008, "median_distance_angstrom": 1.635}}, "Sr": {"O": {"number": 7.063, "median_distance_angstrom": 2.589}}}, "spectrum": {"note": "Near and below the gap it includes the defect states that so fast a quench leaves.", "photon_energy_ev": [5.2, 5.7, 6.2, 6.7, 7.2, 7.7, 8.2, 8.7, 9.2], "epsilon_2": [0.0, 0.001, 0.015, 0.079, 0.208, 0.406, 0.647, 1.058, 1.534]}, "notes_on_the_results": {"remarks": ["HSE06's highest filled and lowest empty levels at Γ, which may be a defect's, lie 5.27, 5.76, 5.69, 5.84 eV apart in the cells. It puts the six levels on each side of the gap 1.14 eV further apart, on average, than r²SCAN does.", "Tauc's line is fitted to the cells' mean r²SCAN spectrum of independent electrons, raised by that much, where α is 30,000 to 200,000 cm⁻¹. α first reaches 10,000 cm⁻¹ at 6.55 eV and 100,000 cm⁻¹ at 7.85 eV.", "The cells' own indices are 1.592, 1.598, 1.603, 1.598, and those cells' mean density is 3.103 g/cm³."]}, "run_times": ["melt and quench on the learned potential PET-MAD-S 1.6 (with VASP's single points, to correct its pressure), 6 runs (98 to 101 atoms): 5,914 to 7,505 s each on 4 vCPUs (AMD EPYC).", "r²SCAN+rVV10 relaxation in VASP, 6 runs (98 to 101 atoms): 317 to 981 s each on 16 vCPUs (AMD EPYC, Intel Xeon).", "r²SCAN response to a field in VASP, 4 runs (98 to 101 atoms): 1,314 to 1,871 s each on 16 vCPUs (AMD EPYC).", "r²SCAN+rVV10 force constants in VASP, 4 runs (98 to 101 atoms): 363 to 696 s each on 16 vCPUs (AMD EPYC, Intel Xeon).", "r²SCAN+rVV10 elastic constants in VASP, 6 runs (98 to 101 atoms): 744 to 1,038 s each on 16 vCPUs (AMD EPYC, Intel Xeon).", "HSE06 levels in VASP, 4 runs (98 to 101 atoms): 117 to 241 s each on 16 vCPUs (AMD EPYC, Intel Xeon).", "r²SCAN optical spectrum in VASP, 4 runs (98 to 101 atoms): 406 to 715 s each on 16 vCPUs (AMD EPYC, Intel Xeon)."]}